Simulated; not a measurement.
{"formula": "AgCuRhO4", "space_group": "Imma", "property": "electric field gradients and quadrupole couplings", "method": {"name": "r²SCAN+U (U = 3 eV on Cu)", "program": "dft", "known_error": "In our tests on 74 crystals, none a known magnet or with a U, 83 quadrupole couplings lay typically 10% from the measured ones, but small ones can be far off, and in four salts with nearly degenerate d orbitals Fe's Mössbauer splittings were mostly 1.6 to 3 times too large."}, "notes": ["The gradients are for atoms at rest. Vzz is the tensor's principal value of largest size. A coupling is the size of eQVzz/h, for the isotope's tabulated quadrupole moment Q (Stone, IAEA, INDC(NDS)-0833, 2021). A site's number counts its element's sites in the structure's order.", "The gradients are those of the magnetic state, whose order, uneven filling of the orbitals or slight distortion can give a site a gradient or an asymmetry that the structure's symmetry forbids. Where it makes a site's atoms differ, the largest is given. An NQR line leaves out the hyperfine field of that order, which would split it.", "The remaining notes are on the crystal's structure and ground state.", "r²SCAN+U can choose the wrong magnetic order, or give one to a crystal that really has none."], "caution": "Some of these results are doubtful; see the notes after them.", "structure": {"cell": {"a": 5.657, "b": 6.086, "c": 9.74}, "sites": [["Ag", "4e", 0, 0.25, 0.6648], ["Cu", "4c", 0.25, 0.25, 0.25], ["Rh", "4a", 0, 0, 0], ["O", "8h", 0, 0.0444, 0.203], ["O", "8i", 0.2212, 0.25, 0.9904]], "relaxed_in": "r²SCAN+U (U = 3 eV on Cu)", "starting_structure": "a calculated one from the Alexandria database"}, "values": {"sites": {"Ag": {"Vzz_1e21_V_per_m2": 4.73, "asymmetry": 0.26}, "Cu": {"Vzz_1e21_V_per_m2": -11.4, "asymmetry": 0.32, "Vzz_axis": "at 89° to its shortest bond (to O)", "isotope": "63Cu", "quadrupole_coupling_size_MHz": 60.9, "highest_NQR_line_MHz": 31.0}, "Rh": {"Vzz_1e21_V_per_m2": 6.68, "asymmetry": 0.02}, "O1": {"Vzz_1e21_V_per_m2": 3.23, "asymmetry": 0.15, "isotope": "17O", "quadrupole_coupling_size_MHz": 2.0, "highest_NQR_line_MHz": 0.597}, "O2": {"Vzz_1e21_V_per_m2": -5.45, "asymmetry": 0.4, "isotope": "17O", "quadrupole_coupling_size_MHz": 3.37, "highest_NQR_line_MHz": 0.982}}}, "ground_state": {"method": "r²SCAN+U", "program": "dft", "energy_above_hull_meV_per_atom": 68, "magnetic_order": "ferrimagnetic"}, "notes_on_the_results": {"notes": ["By Löwdin's projections, Cu's d orbitals hold 9.30 electrons, and dxy + dx²−y² − (dxz + dyz)/2 − dz² is −0.60, with z along the axis of Vzz. These counts move charge from anions to cations, so they compare only between sites with like neighbours, and to about 0.03 electron. A positive imbalance makes Vzz more positive, but uneven p orbitals, which aren't counted, often outweigh it.", "At Ag, Rh, O1 and O2, a coarser mesh of k-points may change the gradient by up to a quarter, or by 0.04 × 10²¹ V/m² where it is small.", "The remaining notes are on the crystal's structure and ground state.", "The electrons with a U may settle in several states, and this is the lowest that a search found in this cell.", "The crystal comes out as a metal with its U, which suits insulators: a U favours moments, and an order of charges or orbitals that would open a gap can be missed.", "The ground state leaves out spin–orbit coupling, which is strong on Rh, and can change or remove the moments, and with them the order and any gap."]}, "run_times": {"this_property": ["r²SCAN+U single point with electric field gradients, 2 runs (14 atoms, spin-polarised): 34 s (576 k-points) and 1.9 min (1,152 k-points) on 16 vCPUs (AMD EPYC).", "r²SCAN+U single point (14 atoms, 576 k-points, spin-polarised): 45 s on 16 vCPUs (AMD EPYC).", "Together these used 51 vCPU-minutes."]}}